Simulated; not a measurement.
{"formula": "CaY2Zr3N6", "space_group": "C2/m", "property": "plasma frequency and Fermi velocity", "method": {"name": "r²SCAN", "program": "The DFT code and BoltzTraP2 26.3.1", "known_error": "In our tests on 28 metals, its plasma frequencies missed the measured ones by 13% in the median and were mostly too high, most of all in the magnets Fe and FeSn, at 1.7 and 2.6 times the measured."}, "notes": ["BoltzTraP2 interpolated the bands from 1102 irreducible k-points. The sums over the Fermi surface are at 300 K, without spin–orbit coupling. The plasma frequency is Drude's, unscreened. All electrons are taken to have one mean free path λ, which isn't calculated. Correlations that make electrons heavier are left out."], "structure": {"cell": {"a": 14.596, "b": 3.318, "c": 6.722, "beta": 104.3}, "sites": [["Ca", "2a", 0, 0, 0], ["Y", "4i", 0.3344, 0, 0.6694], ["Zr", "2c", 0, 0, 0.5], ["Zr", "4i", 0.3346, 0, 0.1666], ["N", "4i", 0.1626, 0, 0.5931], ["N", "4i", 0.173, 0, 0.0727], ["N", "4i", 0.4949, 0, 0.2681]], "relaxed_in": "r²SCAN", "starting_structure": "a calculated one from the Alexandria database"}, "values": {"plasma_frequency_eV": 5.02, "rms_fermi_velocity_1e5_m_per_s": 8.07, "resistivity_times_mean_free_path_1e-16_ohm_m2": 16.2, "lowest_plasma_frequency_eV": 4.88, "highest_plasma_frequency_eV": 5.14, "resistivity_times_mean_free_path_along_best_axis_1e-16_ohm_m2": 15.2, "resistivity_times_mean_free_path_along_worst_axis_1e-16_ohm_m2": 17.4}, "ground_state": {"method": "r²SCAN", "program": "dft", "energy_above_hull_meV_per_atom": 0, "magnetic_order": "none"}, "notes_on_the_results": {"notes": ["The plasma frequency is 5.14 eV along b, 5.03 at 5° from the normal to the ab plane and 4.88 at 5° from a, with a root mean square of 5.02. On their own k-mesh, these sums have 0.19 states per eV and atom at the Fermi level.", "The resistivity times λ is 15.2 × 10⁻¹⁶ Ω m² along b, 16.0 at 3° from the normal to the ab plane and 17.4 at 3° from a, with a harmonic mean of 16.2."]}, "run_times": {"this_property": ["r²SCAN single point with band energies, 5 runs (12 atoms, 288 k-points): from 11 s (bands at 384 k-points) to 20 s (bands at 1,102 k-points) on 16 vCPUs (AMD EPYC), summing to 70 s.", "BoltzTraP2, band interpolation and Boltzmann transport, 3 runs (12 atoms, 3 bands): from 6 s (144 irreducible k-points) to 9 s (1,102 irreducible k-points) on 4 vCPUs (AMD EPYC), summing to 21 s.", "Together these used 20 vCPU-minutes."]}}